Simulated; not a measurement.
{"series": "N going under Ru(10-15)", "what_changes": "the coverage", "about": "These values are gathered from the members' own records, and the series may have further members that aren't given here. A pair of members is compared in the methods that have both. The methods disagree on it if two put it in opposite orders, each by more than any stated margin, and it's otherwise too close to tell if one is within that margin. Signs are counted likewise. A percentage is null where the mean size is within the margin. Agreement between methods doesn't show that they're right.", "quantities": [{"quantity": "the shallow state's energy over that on the face, in eV", "methods_and_checks": ["Plane-wave PAW DFT in VASP 6.6.1, with its usual datasets at 450 eV. rev-vdW-DF2 made the structures, from the proposals of the learned potential PET-MAD. RPBE, BEEF-vdW and r²SCAN+rVV10 are single points on those, with all lengths scaled to each one's own lattice. The face is an ideal one, in a small cell with no other defect, and energies are electronic unless they say otherwise. The shallow zone is the first 2 to 3 Å under the face, and the deep one the next as many. The values are for one atom going under, while any others stay on the face. Our check against measurements, mostly quoted ones, had only lone atoms in pure metals, with no halogen and only two on a lattice site. It added the interstitials' zero-point energies. For the deepest H's energy against the enthalpy of solution in the bulk, in 14 cases (H), rev-vdW-DF2 was off by a mean 0.11 eV (24% of their mean size), and by 21% in the changes between them, which met our mark. The first figure is 42% in RPBE, 52% in BEEF-vdW and 23% in r²SCAN+rVV10. For the face's state against the deepest, beside the enthalpy of segregation, in 15 cases (C, S, Si and H), rev-vdW-DF2 was off by a mean 0.29 eV (23% of their mean size), and by 56% in the changes between them, which missed our mark. The first figure is 25% in RPBE, 25% in BEEF-vdW and 30% in r²SCAN+rVV10. Those on a lattice site were off by 0.70 eV (50%) and 0.75 eV (79%), against measurements that we had marked beforehand as weak. For the barriers against measured ones, most of which are of diffusion in the bulk and were set beside the inner hop's, in 15 cases (C, H, N and O), rev-vdW-DF2 was off by a mean 0.24 eV (18% of their mean size), and by 34% in the changes between them, which missed our mark. The first figure is 17% in RPBE, 19% in BEEF-vdW and 19% in r²SCAN+rVV10."], "members": [{"member": "1.0 on each nm²", "rev-vdW-DF2": 1.66, "RPBE": 1.7, "BEEF-vdW": 1.6, "r²SCAN+rVV10": 1.76}, {"member": "4.9 on each nm²", "note": "The top before the shallow state may be too high, as another route couldn't be settled in DFT. The search hadn't ended after 65 DFT calculations.", "rev-vdW-DF2": 1.27, "RPBE": 1.28, "BEEF-vdW": 1.23, "r²SCAN+rVV10": 1.29}, {"member": "9.9 on each nm²", "note": "The state on the face isn't the lowest that was found. A structure with two guests bonded lies 0.59 eV lower, in rev-vdW-DF2 on the structures' mesh, and such structures weren't sought for themselves. The top before the shallow state is mainly a motion of other atoms than the one that goes in, so its prefactors are rough.", "rev-vdW-DF2": 0.02, "RPBE": 0.15, "BEEF-vdW": 0.1, "r²SCAN+rVV10": -0.03}], "agreement": {"margin": 0.05, "all methods": {"on_each_member's_sign": {"agree": 2, "disagree": 0, "too_close_to_tell": 1}, "on_each_pair's_order": {"agree": 3, "disagree": 0}}, "RPBE against rev-vdW-DF2": {"on_each_member's_sign": {"agree": 2, "disagree": 0, "too_close_to_tell": 1}, "on_each_pair's_order": {"agree": 3, "disagree": 0}, "mean_difference": 0.06, "mean_absolute_difference_as_percent_of_the_mean_size": 6.1, "mean_absolute_difference_in_changes_between_members_as_percent_of_their_mean_size": 7.3}, "BEEF-vdW against rev-vdW-DF2": {"on_each_member's_sign": {"agree": 2, "disagree": 0, "too_close_to_tell": 1}, "on_each_pair's_order": {"agree": 3, "disagree": 0}, "mean_difference": -0.00667, "mean_absolute_difference_as_percent_of_the_mean_size": 6.1, "mean_absolute_difference_in_changes_between_members_as_percent_of_their_mean_size": 8.5}, "r²SCAN+rVV10 against rev-vdW-DF2": {"on_each_member's_sign": {"agree": 2, "disagree": 0, "too_close_to_tell": 1}, "on_each_pair's_order": {"agree": 3, "disagree": 0}, "mean_difference": 0.0233, "mean_absolute_difference_as_percent_of_the_mean_size": 5.8, "mean_absolute_difference_in_changes_between_members_as_percent_of_their_mean_size": 9.1}}}, {"quantity": "the deep state's energy over that on the face, in eV", "methods_and_checks": ["Plane-wave PAW DFT in VASP 6.6.1, with its usual datasets at 450 eV. rev-vdW-DF2 made the structures, from the proposals of the learned potential PET-MAD. RPBE, BEEF-vdW and r²SCAN+rVV10 are single points on those, with all lengths scaled to each one's own lattice. The face is an ideal one, in a small cell with no other defect, and energies are electronic unless they say otherwise. The shallow zone is the first 2 to 3 Å under the face, and the deep one the next as many. The values are for one atom going under, while any others stay on the face. Our check against measurements, mostly quoted ones, had only lone atoms in pure metals, with no halogen and only two on a lattice site. It added the interstitials' zero-point energies. For the deepest H's energy against the enthalpy of solution in the bulk, in 14 cases (H), rev-vdW-DF2 was off by a mean 0.11 eV (24% of their mean size), and by 21% in the changes between them, which met our mark. The first figure is 42% in RPBE, 52% in BEEF-vdW and 23% in r²SCAN+rVV10. For the face's state against the deepest, beside the enthalpy of segregation, in 15 cases (C, S, Si and H), rev-vdW-DF2 was off by a mean 0.29 eV (23% of their mean size), and by 56% in the changes between them, which missed our mark. The first figure is 25% in RPBE, 25% in BEEF-vdW and 30% in r²SCAN+rVV10. Those on a lattice site were off by 0.70 eV (50%) and 0.75 eV (79%), against measurements that we had marked beforehand as weak. For the barriers against measured ones, most of which are of diffusion in the bulk and were set beside the inner hop's, in 15 cases (C, H, N and O), rev-vdW-DF2 was off by a mean 0.24 eV (18% of their mean size), and by 34% in the changes between them, which missed our mark. The first figure is 17% in RPBE, 19% in BEEF-vdW and 19% in r²SCAN+rVV10."], "members": [{"member": "1.0 on each nm²", "rev-vdW-DF2": 2.99, "RPBE": 3.1, "BEEF-vdW": 3.0, "r²SCAN+rVV10": 3.18}, {"member": "4.9 on each nm²", "note": "The top before the shallow state may be too high, as another route couldn't be settled in DFT. The search hadn't ended after 65 DFT calculations.", "rev-vdW-DF2": 2.39, "RPBE": 2.5, "BEEF-vdW": 2.42, "r²SCAN+rVV10": 2.52}, {"member": "9.9 on each nm²", "note": "The state on the face isn't the lowest that was found. A structure with two guests bonded lies 0.59 eV lower, in rev-vdW-DF2 on the structures' mesh, and such structures weren't sought for themselves. The top before the shallow state is mainly a motion of other atoms than the one that goes in, so its prefactors are rough.", "rev-vdW-DF2": 0.99, "RPBE": 1.08, "BEEF-vdW": 1.05, "r²SCAN+rVV10": 1.01}], "agreement": {"margin": 0.05, "all methods": {"on_each_member's_sign": {"agree": 3, "disagree": 0}, "on_each_pair's_order": {"agree": 3, "disagree": 0}}, "RPBE against rev-vdW-DF2": {"on_each_member's_sign": {"agree": 3, "disagree": 0}, "on_each_pair's_order": {"agree": 3, "disagree": 0}, "mean_difference": 0.103, "mean_absolute_difference_as_percent_of_the_mean_size": 4.9, "mean_absolute_difference_in_changes_between_members_as_percent_of_their_mean_size": 1.0}, "BEEF-vdW against rev-vdW-DF2": {"on_each_member's_sign": {"agree": 3, "disagree": 0}, "on_each_pair's_order": {"agree": 3, "disagree": 0}, "mean_difference": 0.0333, "mean_absolute_difference_as_percent_of_the_mean_size": 1.6, "mean_absolute_difference_in_changes_between_members_as_percent_of_their_mean_size": 2.5}, "r²SCAN+rVV10 against rev-vdW-DF2": {"on_each_member's_sign": {"agree": 3, "disagree": 0}, "on_each_pair's_order": {"agree": 3, "disagree": 0}, "mean_difference": 0.113, "mean_absolute_difference_as_percent_of_the_mean_size": 5.3, "mean_absolute_difference_in_changes_between_members_as_percent_of_their_mean_size": 8.5}}}, {"quantity": "the barrier from the face to the shallow state, in eV", "methods_and_checks": ["Plane-wave PAW DFT in VASP 6.6.1, with its usual datasets at 450 eV. rev-vdW-DF2 made the structures, from the proposals of the learned potential PET-MAD. RPBE, BEEF-vdW and r²SCAN+rVV10 are single points on those, with all lengths scaled to each one's own lattice. The face is an ideal one, in a small cell with no other defect, and energies are electronic unless they say otherwise. The shallow zone is the first 2 to 3 Å under the face, and the deep one the next as many. The values are for one atom going under, while any others stay on the face. Our check against measurements, mostly quoted ones, had only lone atoms in pure metals, with no halogen and only two on a lattice site. It added the interstitials' zero-point energies. For the deepest H's energy against the enthalpy of solution in the bulk, in 14 cases (H), rev-vdW-DF2 was off by a mean 0.11 eV (24% of their mean size), and by 21% in the changes between them, which met our mark. The first figure is 42% in RPBE, 52% in BEEF-vdW and 23% in r²SCAN+rVV10. For the face's state against the deepest, beside the enthalpy of segregation, in 15 cases (C, S, Si and H), rev-vdW-DF2 was off by a mean 0.29 eV (23% of their mean size), and by 56% in the changes between them, which missed our mark. The first figure is 25% in RPBE, 25% in BEEF-vdW and 30% in r²SCAN+rVV10. Those on a lattice site were off by 0.70 eV (50%) and 0.75 eV (79%), against measurements that we had marked beforehand as weak. For the barriers against measured ones, most of which are of diffusion in the bulk and were set beside the inner hop's, in 15 cases (C, H, N and O), rev-vdW-DF2 was off by a mean 0.24 eV (18% of their mean size), and by 34% in the changes between them, which missed our mark. The first figure is 17% in RPBE, 19% in BEEF-vdW and 19% in r²SCAN+rVV10."], "members": [{"member": "1.0 on each nm²", "rev-vdW-DF2": 1.68, "RPBE": 1.7, "BEEF-vdW": 1.61, "r²SCAN+rVV10": 1.78}, {"member": "4.9 on each nm²", "note": "The top before the shallow state may be too high, as another route couldn't be settled in DFT. The search hadn't ended after 65 DFT calculations.", "rev-vdW-DF2": 1.69, "RPBE": 1.68, "BEEF-vdW": 1.63, "r²SCAN+rVV10": 1.74}, {"member": "9.9 on each nm²", "note": "The state on the face isn't the lowest that was found. A structure with two guests bonded lies 0.59 eV lower, in rev-vdW-DF2 on the structures' mesh, and such structures weren't sought for themselves. The top before the shallow state is mainly a motion of other atoms than the one that goes in, so its prefactors are rough.", "rev-vdW-DF2": 1.57, "RPBE": 1.56, "BEEF-vdW": 1.51, "r²SCAN+rVV10": 1.57}], "agreement": {"margin": 0.05, "all methods": {"on_each_member's_sign": {"agree": 3, "disagree": 0}, "on_each_pair's_order": {"agree": 2, "disagree": 0, "too_close_to_tell": 1}}, "RPBE against rev-vdW-DF2": {"on_each_member's_sign": {"agree": 3, "disagree": 0}, "on_each_pair's_order": {"agree": 2, "disagree": 0, "too_close_to_tell": 1}, "mean_difference": 0.0, "mean_absolute_difference_as_percent_of_the_mean_size": 0.8, "mean_absolute_difference_in_changes_between_members_as_percent_of_their_mean_size": 25.0}, "BEEF-vdW against rev-vdW-DF2": {"on_each_member's_sign": {"agree": 3, "disagree": 0}, "on_each_pair's_order": {"agree": 2, "disagree": 0, "too_close_to_tell": 1}, "mean_difference": -0.0633, "mean_absolute_difference_as_percent_of_the_mean_size": 3.8, "mean_absolute_difference_in_changes_between_members_as_percent_of_their_mean_size": 8.3}, "r²SCAN+rVV10 against rev-vdW-DF2": {"on_each_member's_sign": {"agree": 3, "disagree": 0}, "on_each_pair's_order": {"agree": 2, "disagree": 0, "too_close_to_tell": 1}, "mean_difference": 0.05, "mean_absolute_difference_as_percent_of_the_mean_size": 3.0, "mean_absolute_difference_in_changes_between_members_as_percent_of_their_mean_size": 83.3}}}]}